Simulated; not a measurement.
{"material": "amorphous Zr₄₄Hf₃₇Ta₁₉ oxide", "nominal_atomic_percent": {"Hf": 11.95, "O": 67.69, "Ta": 6.14, "Zr": 14.22}, "how_its_cells_were_made": "The learned potential PET-MAD-S 1.6 cooled 6 melts of about 100 atoms (starting temperature 4000 to 4500 K) at 89 to 290 K/ps, with its pressure corrected to DFT's, to 45% of their starting temperature, and then to 300 K in a few ps. VASP, in r²SCAN+rVV10 without spin, then relaxed each glass's atoms and volume at 0 K. Springs kept the hot anions from pairing. So fast a quench leaves more disorder than a real glass has, and the composition may really crystallise or unmix.", "cell": "Number 1 of 6. One cell's values scatter about the glass's.", "atoms_in_the_cell": {"Hf": 12, "O": 67, "Ta": 6, "Zr": 14}, "structure": {"method": "A learned potential's quench, last relaxed in r²SCAN+rVV10 by our DFT code.", "cubic_cell_side_angstrom": 10.619, "positions_angstrom": {"Hf": [[9.8, 5.95, 6.02], [3.87, 7.19, 0.7], [7.25, 6.17, 0.52], [4.27, 8.79, 3.73], [10.27, 6.04, 9.46], [1.2, 9.3, 5.72], [2.22, 2.05, 10.25], [6.44, 6.07, 4.15], [7.41, 0.82, 9.08], [7.9, 8.3, 8.53], [4.84, 2.63, 8.67], [7.03, 3.61, 6.29]], "O": [[7.88, 10.14, 6.97], [3.85, 3.38, 10.26], [6.47, 7.96, 6.95], [5.48, 10.18, 2.19], [10.37, 3.64, 2.09], [8.98, 9.69, 1.42], [2.35, 0.41, 6.29], [2.86, 8.36, 5.07], [1.4, 7.09, 9.0], [2.29, 2.5, 4.28], [0.43, 5.14, 7.61], [1.2, 10.46, 4.02], [9.17, 4.31, 9.24], [8.87, 7.49, 10.21], [9.68, 9.8, 5.28], [10.47, 8.37, 3.04], [0.84, 7.09, 5.65], [2.48, 4.46, 6.09], [10.03, 4.93, 4.34], [8.9, 3.98, 6.61], [4.27, 2.02, 6.62], [0.88, 6.58, 1.08], [3.22, 8.24, 2.25], [9.2, 7.01, 7.75], [1.34, 0.24, 9.57], [4.61, 4.46, 7.94], [5.15, 2.51, 2.82], [2.07, 2.98, 8.21], [3.16, 9.06, 7.71], [5.75, 7.68, 1.04], [0.41, 0.71, 1.77], [7.2, 1.77, 5.31], [0.11, 2.34, 10.13], [6.26, 8.13, 3.69], [1.26, 4.69, 10.07], [0.39, 2.16, 6.37], [9.61, 1.71, 4.16], [1.96, 5.49, 3.59], [6.78, 9.76, 0.06], [8.2, 7.01, 5.08], [4.42, 6.51, 4.39], [2.16, 2.85, 1.55], [9.13, 1.6, 8.03], [3.95, 6.3, 9.48], [8.85, 9.94, 9.25], [6.19, 5.39, 2.25], [5.82, 1.68, 10.32], [6.63, 6.83, 9.26], [9.2, 5.54, 0.83], [7.67, 10.26, 3.51], [0.4, 8.88, 0.1], [3.41, 8.91, 10.24], [6.73, 2.49, 7.97], [3.24, 0.74, 0.97], [0.53, 9.32, 7.6], [3.64, 5.27, 1.43], [8.44, 1.48, 0.06], [5.54, 10.01, 5.37], [7.48, 4.28, 4.35], [3.84, 0.24, 3.82], [3.67, 0.98, 9.0], [3.37, 6.57, 7.01], [7.91, 3.02, 2.18], [5.73, 10.32, 8.5], [8.09, 7.43, 2.06], [6.14, 5.39, 6.14], [6.78, 4.27, 0.04]], "Ta": [[9.13, 3.45, 3.56], [2.32, 2.4, 6.11], [1.75, 8.97, 9.03], [7.1, 9.12, 1.83], [10.03, 7.72, 1.36], [2.63, 6.23, 5.16]], "Zr": [[4.76, 10.51, 10.55], [2.55, 5.15, 8.4], [7.45, 8.91, 5.38], [5.83, 0.94, 3.81], [9.01, 3.4, 0.49], [10.49, 3.17, 8.16], [1.64, 4.77, 1.75], [9.08, 1.01, 6.13], [5.24, 6.43, 7.76], [10.14, 0.23, 10.53], [9.93, 10.37, 3.2], [4.29, 10.51, 7.03], [2.29, 1.12, 2.77], [5.21, 3.77, 1.27]]}}, "density": {"method": "The volume that VASP's r²SCAN+rVV10 gave after the learned potential's quench.", "known_error": "It was 4% from the measured density (root mean square) in 45 oxide glasses and dense films.", "g_per_cm3": 7.73}, "thermal_conductivity": {"method": "Calculated by the harmonic theory of Allen and Feldman, in r²SCAN+rVV10 without spin, by our plane-wave PAW DFT code. That relaxed the cell's atoms again at its volume, to 0.003 eV/Å, and found its force constants by perturbation theory, at 500 eV and Γ. They were interpolated to 4×4×4 wavevectors, with the long-ranged forces of the Born charges. A mode's diffusivity sums its couplings to the others by the heat flux, and we gave that sum's delta function a Gaussian's standard deviation of 1.2 meV, which is four spacings of the lower half of the modes. The modes have Bose–Einstein statistics, and the structure is frozen at every temperature. Anharmonicity, the long free paths of sound waves, any electrons' heat and a film's interfaces are left out.", "known_error": "It usually reads low, and it failed its check on films. For about 55 bulk oxide glasses at room temperature, it gave a median 0.8 of the measured value, and 0.65 to 1.1 for eight in ten. About a quarter of those were measured as diffusivities, which we multiplied by our own heat capacities. For 19 oxide and nitride films the median was 0.8 too, but that range was 0.5 to 1.6, and it predicted the changes between one laboratory's films no better than assuming none. In–Zn and In–Ga–Zn oxides read 0.45 to 0.75, and no oxide of Hf or Zr could be checked. Other temperatures are nearly unchecked, and the cold values can be much lower still, as Si₃N₄'s was at 100 K.", "at_300_k_w_per_m_k": 0.925, "along_x_y_and_z_at_300_k_w_per_m_k": [0.901, 0.931, 0.942], "by_temperature_w_per_m_k": {"100 K": 0.446, "150 K": 0.627, "200 K": 0.76, "250 K": 0.856, "300 K": 0.925, "400 K": 1.01, "500 K": 1.06, "600 K": 1.09}}, "dielectric_response": {"method": "Perturbation theory in r²SCAN+rVV10 by our DFT code, on a shifted 2×2×2 mesh, with the ions' part from the harmonic modes at Γ. One soft mode can dominate that part in a cell.", "known_error": "These weren't themselves checked against measurements. In 356 oxide cells both constants were a median 2% above those of a method in VASP, whose static constant erred by about 25% against measured oxides. That one was 1.6 to 1.8 times too high for five of nine films with much La or Zr, and only 0.4 to 0.6 of the four highest measured constants, those of Nb₂O₅, SrTa₂O₆, LaLuO₃ and a bismuth borate.", "electronic_dielectric_constant": 4.74, "static_dielectric_constant": 22.9, "mean_born_charges_e": {"Hf": 5.09, "O": -2.56, "Ta": 6.09, "Zr": 5.28}}, "notes_on_the_results": {"remarks": ["1 of the 6 melts showed Bragg peaks at first, and ended amorphous only when cooled again, faster."]}, "run_times": ["r²SCAN+rVV10 relaxation, perturbation theory with a field and Allen–Feldman sums in our DFT code (99 atoms): 636 s on 16 vCPUs (AMD EPYC)."]}